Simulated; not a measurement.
{"formula": "CaLa2MgO", "space_group": "P4/mmm", "property": "optical response and colour of a metal", "method": {"name": "r²SCAN+rVV10", "program": "dft", "known_error": "In our tests on 21 metals, its reflectance near 633 nm missed the measured one by 4 percentage points in the median, but by 19 to 28 in copper, TiN and AuAl₂, and in an earlier test by 38 in VN."}, "notes": ["The spectrum is that of independent particles, without local fields or spin–orbit coupling. The free electrons' damping isn't calculated, but taken as 0.1 eV. The transitions between bands are smeared by 0.1 eV, and their lifetimes, which would smooth peaks and dips, are left out.", "A reflectance is a flat surface's at normal incidence, and the colour is that of its mirror reflection in daylight. They and ε are means over polarisations. The film is free-standing and has that mean ε, and the sunlight is AM1.5G. The sphere is far smaller than the wavelength, and a value for a range is a mean over photon energy.", "r²SCAN+rVV10 misplaces the f levels of La, so the transitions from or to them are unreliable.", "The lowest plasmon is taken as the first energy at which ε₁ rises through zero with an ε₂ under 2, or under 5 if that zero is sharp. The strongest peak of energy loss can lie far higher. Over 8 eV ε₁ often grazes zero, so the plasmon can be many eV wide, and another zero could have counted. Its energy hasn't been tested against measurement."], "structure": {"cell": {"a": 5.141, "c": 4.88}, "sites": [["Ca", "1a", 0, 0, 0], ["La", "2e", 0, 0.5, 0.5], ["Mg", "1c", 0.5, 0.5, 0], ["O", "1b", 0, 0, 0.5]], "relaxed_in": "r²SCAN+rVV10", "starting_structure": "a calculated one from the Alexandria database"}, "values": {"unscreened_plasma_energy_of_free_electrons_eV": 3.31, "least_unscreened_plasma_energy_over_polarisations_eV": 2.84, "polarisation_of_plasmon_and_onset": "across c", "lowest_plasmon_eV": 10.91, "interband_onset_eV": null, "reflectance_percent": {"450 nm": 52, "550 nm": 55, "633 nm": 59, "650 nm": 58}, "permittivity_at_633_nm": {"ε1": -6.2, "ε2": 14}, "interband_ε2": {"0.5 eV": 48, "0.75 eV": 28, "1 eV": 19, "1.25 eV": 23, "1.5 eV": 21, "2 eV": 13, "3 eV": 5.4, "5 eV": 3.4}, "plasmonic_quality_−ε1/ε2_at_633_nm": 0.43, "colour_CIELAB": {"L*": 80, "a*": 0, "b*": 3, "C*": 3}, "sunlight_absorbed_by_an_opaque_piece_percent": 43, "daylight_through_a_10_nm_film_percent": 36, "width_of_hyperbolic_range_eV": 0.0, "absorption_of_a_small_sphere_in_water_um2_per_um3": {"400 to 700 nm": 32, "700 to 1350 nm": 6.9}, "mean_interband_ε2_from_800_to_2500_nm": 26}, "ground_state": {"method": "r²SCAN+rVV10", "program": "dft", "energy_above_hull_meV_per_atom": 82, "magnetic_order": "none"}, "notes_on_the_results": {"notes": ["The free electrons' plasma energy is 3.31 eV (3.5 across c and 2.8 along c). The plasmon is given for light polarised across c, where the crystal conducts best. That polarisation's ε₁ first rises through zero at 3.52 eV, but with an ε₂ of 4.4 that is too damped to count as a plasmon. With such a loss a zero counts only if its width is under a fifth of its energy, and this one's width is more than that energy. The lowest zero that is sharp, or has little loss, is the plasmon at 10.91 eV.", "Up to 8 eV, the mean ε₂ of the transitions between bands has a local peak of 3.9 at 6.0 eV. For light polarised across c, the ε₂ of the transitions between bands is already over 1 at 0.3 eV, the lowest energy that is looked at, so no onset is given. A clear window, in which it stays under 1 just above the plasmon, is looked for only where the plasmon lies under 5 eV.", "At 633 nm, depending on the polarisation, it reflects 59% across c and 57% along c, a contrast of 3 points by the unrounded values.", "The absorption of a small sphere of it in water has no strong, clear peak between 0.5 and 5 eV, but rises to 88 μm² per μm³ by 5 eV. The sphere's plasmon needs ε₁ near −3.5 and a small ε₂.", "From 7.05 eV to 8 eV, the highest that is looked at, ε₁ is negative for one polarisation and positive for another, and that is the widest of several such stretches. But to count as hyperbolic it has to be larger in size than ε₂ in both, and no such range is 0.05 eV wide. Within that stretch it comes nearest at 7.68 eV, where ε is 0.95 + 2.6i across c and −0.56 + 1.4i along c."]}, "run_times": {"this_property": ["r²SCAN+rVV10 single point with independent-particle optics (5 atoms, 432 k-points, 92 bands, k·p interpolation between the k-points): 70 s on 4 vCPUs (Intel Xeon)."]}}